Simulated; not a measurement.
{"formula": "PaBe13", "space_group": "Fm-3c", "property": "relaxed structure and formation energy", "method": {"name": "r²SCAN", "program": "dft", "known_error": "On compounds of Pa to Cm in our tests, with or without rVV10, it missed over 50 measured formation enthalpies by 0.07 to 0.08 eV per atom and 147 volumes by 2.2% on average."}, "notes": ["A learned potential took the relaxation's first steps, and DFT finished it. No distortion of lower symmetry was looked for, except any that an order of spins or orbitals brings, so the crystal may be unstable against one.", "The values with spin–orbit coupling rest on a further run, with no atom moved. All the others leave it out. With Pa to Cm we haven't tested the coupling's effect on the formation energy, which can differ much between functionals.", "The hull is built from a list of measured and predicted phases of these elements, in the same method. Most of those were relaxed by a learned potential and then loosely by DFT, which in a few left the potential's cell as it was.", "In our tests the cohesive energies of Th to Cm missed by up to 1 eV per atom.", "The states at the Fermi level are averaged over about 0.1 eV.", "A label such as Be1 counts that element's sites, in the structure's order.", "Our list of phases has no other structure of this formula, so none was compared.", "Few compounds of Pa have been made, so a missing competing phase is likelier than usual.", "Protactinium has no stable isotope, so this crystal is radioactive.", "DFT can miss strong correlation in the 5f bands of protactinium, so the real states at the Fermi level may be quite different."], "values": {"formation_energy_eV_per_atom": -0.136, "energy_above_hull_meV_per_atom": 0, "cohesive_energy_eV_per_atom": 4.12, "band_gap_eV": 0.0, "states_at_fermi_level_per_eV_per_atom": 0.3, "unenhanced_sommerfeld_coefficient_mJ_per_K2_per_mol_of_atoms": 0.72, "density_g_per_cm3": 4.35, "volume_Å3_per_atom": 9.48, "magnetic_order": "none", "formation_energy_with_spin_orbit_eV_per_atom": -0.144, "band_gap_with_spin_orbit_eV": 0.0, "states_at_fermi_level_with_spin_orbit_per_eV_per_atom": 0.31, "dimensions_of_bonding": 3, "is_polar": false, "nearest_neighbours_Å": {"Be–Be": 2.14, "Pa–Be": 3.0}, "neighbours": {"Pa": "24 Be at 3.00 Å", "Be1": "12 Be at 2.14 Å [icosahedron]", "Be2": "10 Be at 2.14 to 2.35 Å and 2 Pa at 3.00 Å"}, "lowest_mixture_of_other_formulas": [{"formula": "Pa2Be17", "space_group": "R-3m", "share_of_atoms": 0.679, "formation_energy_eV_per_atom": -0.077, "structure_is_by_analogy": true}, {"formula": "Be", "share_of_atoms": 0.321}], "energy_above_that_mixture_meV_per_atom": -84}, "structure": {"cell": {"a": 10.203}, "sites": [["Pa", "8a", 0.25, 0.25, 0.25], ["Be", "8b", 0, 0, 0], ["Be", "96i", 0, 0.1152, 0.1758]], "relaxed_in": "r²SCAN", "before_relaxation": {"source": "a calculated one from the Materials Project", "space_group": "Fm-3c", "cell": {"a": 10.216}, "sites": [["Pa", "8a", 0.25, 0.25, 0.25], ["Be", "8b", 0, 0, 0], ["Be", "96i", 0, 0.1148, 0.1758]]}}, "notes_on_the_results": {"notes": ["The formation energy is relative to tetragonal Pa and hcp Be.", "The relaxed crystal is itself among the listed phases, one from the Materials Project, and the Materials Project or the COD lists a sample in its space group.", "No lower state came from starting with parallel or opposed spins. The first, coarse run had moments, which died in the relaxation."]}, "run_times": {"relaxation_and_ground_state": ["r²SCAN single point, 7 runs (28 atoms): from 5 s (5×5×5 k-mesh, light settings) to 30 s (5×5×5 k-mesh, spin-polarised, light settings) on 4 vCPUs (AMD EPYC), summing to 1.8 min.", "r²SCAN single point, 2 runs (56 atoms, 64 k-points, spin-polarised, light settings): 25 s each on 16 vCPUs (AMD EPYC).", "r²SCAN relaxation, 2 runs (28 atoms, 6×6×6 k-mesh, spin-polarised, 5 steps): 44 to 97 s each on 16 vCPUs.", "r²SCAN single point with band energies (28 atoms, 6×6×6 k-mesh, bands at 47 k-points): 4 s on 16 vCPUs (AMD EPYC).", "r²SCAN single point with density of states (28 atoms, 4×4×4 k-mesh, 8×8×8 k-mesh for the density of states): 5 s on 16 vCPUs (AMD EPYC).", "r²SCAN+SOC single point with density of states (28 atoms, 4×4×4 k-mesh, 8×8×8 k-mesh for the density of states): 36 s on 16 vCPUs (AMD EPYC).", "Together these used 70 vCPU-minutes."]}}